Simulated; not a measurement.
{"material": "amorphous Al₆₂Zr₂₄Hf₁₄ oxide", "family": "amorphous high-κ oxides", "design": {"base": "Al", "second": "Zr", "second_percent": 24, "third": "Hf", "third_percent": 14, "fourth": null, "fourth_percent": 0, "nitrogen": 0}, "nominal_atomic_percent": {"Al": 23.05, "Hf": 5.2, "O": 62.83, "Zr": 8.92}, "method": "One cell of this glass, which learned potentials quenched from the melt and DFT then relaxed. One cell's values scatter about the glass's. Springs kept the hot anions from pairing. So fast a quench leaves more disorder than a real glass has, and the composition may really crystallise or unmix. VASP then calculated the cells in r²SCAN+rVV10 at one k-point, without spin. A cell counts as relaxed if no force is over 0.15 eV/Å. A learned potential proposes how the ions follow a strain or a field, and directions in which it slides are pinned. That can leave one cell's modulus a fifth too high. The moduli are Voigt's averages, an upper bound. Neighbours are counted within 1.32 times the cation's usual distance to its three nearest anions, and their means are over the cations. The mean bond length averages each kind of bond's median. The formation energy is from the elements' crystals and molecules, whose runs had their own cutoff and k-meshes, with no correction. The electrons' responses are plain r²SCAN's. The spectrum is of independent electrons on a finer mesh, with the empty bands raised by HSE06's shift. Tauc's line is fitted where α is 30,000 to 200,000 per cm, and no gap is given where it ends well below the cells' lowest transitions. The index is at 633 nm, from ε∞ in a finite field, with that spectrum's dispersion.", "check_against_measurements": {"summary": "Against measurements on dense films and bulk glasses of oxides and oxynitrides, this method's mean error, and its root-mean-square error in a change, were: density 1% low and 5% (45 cases); Young's modulus 18% low and 21% (29 cases); index 1% high and 3% (34 cases); dielectric constant κ 3% low and 37% (76 cases); Tauc gap 13% low and 23% (31 cases, and 1 with no value). Over amorphous materials of all sorts, they were 1% high and 2% for 50 bond lengths, and 1% high and 13% for 53 coordination numbers. No formation energy or thermal conductivity was compared.", "properties": {"density": {"bar": "met", "least_change_taken_as_resolved": "12%"}, "Young's modulus": {"bar": "missed, with an error in a change of 21% (23% among films), against a bar of 11% and 64% for predicting no change", "least_change_taken_as_resolved": "26%"}, "refractive index": {"bar": "missed, with an error in a change of 4.1% among films, against a bar of 3.5% and 19% for predicting no change", "least_change_taken_as_resolved": "7%"}, "dielectric constant κ": {"bar": "missed, with an error in a change of 37% (45% among films), against a bar of 15% and 90% for predicting no change", "least_change_taken_as_resolved": "57%"}, "Tauc gap": {"bar": "missed, with an error in a change of 23%, against a bar of 9% and 39% for predicting no change", "least_change_taken_as_resolved": "26%"}, "mean bond length": {"bar": "missed, with an error in a change of 2.7% among films, against a bar of 2% and 22% for predicting no change", "least_change_taken_as_resolved": "4%"}, "mean coordination number": {"bar": "missed, with an error in a change of 13% (15% among films), against a bar of 10% and 69% for predicting no change", "least_change_taken_as_resolved": "17%"}}}, "atoms_in_the_cell": {"Al": 22, "Hf": 6, "O": 61, "Zr": 8}, "density_g_per_cm3": 5.279, "youngs_modulus_gpa": 151.923, "mean_coordination": 5.556, "mean_bond_length_angstrom": 1.975, "formation_energy_ev_per_atom": -3.442, "bulk_modulus_gpa": 138.273, "shear_modulus_gpa": 57.683, "failures": [], "structure_from_the_learned_potential": {"cubic_cell_side_angstrom": 10.202, "positions_angstrom": {"Al": [[6.931, 0.952, 4.487], [5.627, 5.054, 9.336], [9.029, 3.735, 0.931], [4.208, 10.17, 4.86], [4.471, 2.358, 2.817], [2.587, 2.141, 5.838], [6.841, 5.733, 1.934], [3.715, 5.435, 1.686], [1.647, 1.159, 8.378], [9.931, 1.454, 2.684], [1.749, 4.842, 10.038], [8.509, 1.746, 8.538], [7.936, 8.838, 2.273], [0.46, 7.265, 6.672], [5.182, 8.265, 2.251], [1.769, 2.435, 1.14], [8.35, 3.928, 4.093], [9.449, 9.269, 4.443], [7.651, 4.071, 7.335], [9.558, 1.805, 5.731], [3.778, 4.359, 7.607], [4.098, 2.448, 0.095]], "Hf": [[5.43, 4.647, 4.857], [1.241, 4.442, 3.883], [5.289, 1.519, 7.532], [8.7, 6.619, 9.315], [9.959, 9.752, 10.195], [0.58, 4.31, 6.924]], "O": [[8.679, 2.801, 2.426], [5.591, 0.772, 5.598], [1.123, 2.759, 2.871], [2.102, 4.438, 8.271], [10.088, 0.734, 4.32], [5.468, 5.51, 0.831], [2.255, 3.886, 5.652], [5.984, 9.781, 7.658], [6.959, 2.505, 7.755], [9.238, 3.321, 7.671], [4.229, 8.332, 8.629], [1.898, 7.318, 7.621], [9.697, 8.542, 5.984], [6.4, 9.561, 1.428], [3.775, 8.699, 5.746], [6.952, 7.784, 6.282], [3.254, 1.313, 7.277], [2.979, 6.143, 0.168], [5.212, 1.066, 9.646], [0.424, 6.153, 10.067], [8.766, 0.282, 1.772], [1.266, 6.271, 5.306], [9.554, 8.345, 8.557], [9.642, 5.178, 3.226], [4.024, 8.747, 0.867], [4.674, 3.538, 8.95], [4.202, 6.81, 2.79], [9.433, 8.112, 3.139], [8.353, 5.423, 0.977], [0.976, 1.898, 6.669], [4.754, 5.803, 7.958], [4.684, 3.423, 6.335], [10.139, 1.234, 9.068], [1.821, 8.818, 3.669], [7.309, 4.625, 5.721], [1.666, 9.743, 9.147], [3.298, 1.419, 4.411], [9.926, 3.636, 5.132], [2.452, 2.052, 9.671], [6.021, 1.519, 3.125], [6.953, 7.736, 8.972], [5.429, 2.832, 1.248], [6.849, 4.654, 3.309], [6.76, 7.406, 2.455], [3.37, 1.473, 1.721], [7.985, 2.272, 4.879], [7.719, 9.652, 4.053], [7.845, 0.155, 9.41], [0.924, 0.786, 1.443], [4.35, 9.369, 3.32], [8.823, 7.992, 0.764], [7.291, 5.12, 8.707], [8.671, 0.736, 6.877], [1.906, 5.922, 2.661], [2.963, 3.896, 0.972], [8.059, 2.674, 10.124], [4.122, 4.033, 3.38], [0.507, 3.657, 0.473], [9.669, 5.941, 7.412], [1.237, 8.401, 1.041], [4.471, 6.246, 5.417]], "Zr": [[5.716, 9.241, 9.661], [6.942, 1.471, 1.146], [2.426, 7.864, 9.403], [8.019, 9.091, 7.384], [2.567, 9.72, 2.025], [2.892, 7.314, 4.364], [0.027, 6.75, 1.918], [5.13, 7.626, 6.929]]}}, "structure_relaxed_by_dft": {"cubic_cell_side_angstrom": 10.197, "positions_angstrom": {"Al": [[6.928, 0.961, 4.484], [5.616, 5.044, 9.335], [9.027, 3.738, 0.939], [4.206, 10.168, 4.851], [4.489, 2.372, 2.789], [2.569, 2.12, 5.832], [6.834, 5.726, 1.935], [3.704, 5.436, 1.703], [1.64, 1.159, 8.373], [9.933, 1.449, 2.684], [1.75, 4.845, 10.03], [8.502, 1.75, 8.532], [7.932, 8.824, 2.276], [0.443, 7.256, 6.686], [5.18, 8.265, 2.257], [1.767, 2.434, 1.131], [8.353, 3.934, 4.09], [9.435, 9.265, 4.45], [7.649, 4.076, 7.33], [9.547, 1.811, 5.736], [3.774, 4.364, 7.581], [4.093, 2.453, 0.083]], "Hf": [[5.434, 4.64, 4.854], [1.254, 4.423, 3.881], [5.282, 1.519, 7.526], [8.681, 6.608, 9.316], [9.943, 9.744, 10.193], [0.586, 4.319, 6.914]], "O": [[8.686, 2.794, 2.425], [5.586, 0.781, 5.589], [1.127, 2.743, 2.864], [2.105, 4.448, 8.266], [10.08, 0.733, 4.326], [5.456, 5.511, 0.835], [2.267, 3.871, 5.659], [5.983, 9.771, 7.65], [6.952, 2.509, 7.755], [9.23, 3.314, 7.647], [4.216, 8.337, 8.618], [1.902, 7.318, 7.599], [9.689, 8.534, 5.986], [6.402, 9.548, 1.429], [3.785, 8.695, 5.729], [6.959, 7.767, 6.277], [3.25, 1.307, 7.267], [2.97, 6.151, 0.184], [5.2, 1.067, 9.632], [0.418, 6.15, 10.069], [8.767, 0.274, 1.778], [1.239, 6.229, 5.321], [9.551, 8.334, 8.556], [9.648, 5.165, 3.214], [4.025, 8.747, 0.868], [4.666, 3.533, 8.927], [4.193, 6.821, 2.804], [9.43, 8.11, 3.147], [8.339, 5.417, 0.976], [0.969, 1.896, 6.672], [4.754, 5.803, 7.961], [4.701, 3.421, 6.325], [10.129, 1.225, 9.06], [1.84, 8.8, 3.664], [7.311, 4.634, 5.714], [1.666, 9.74, 9.146], [3.286, 1.413, 4.405], [9.936, 3.631, 5.123], [2.448, 2.055, 9.658], [6.027, 1.53, 3.115], [6.947, 7.734, 8.97], [5.435, 2.839, 1.227], [6.847, 4.637, 3.297], [6.751, 7.397, 2.463], [3.37, 1.481, 1.715], [7.98, 2.282, 4.878], [7.711, 9.651, 4.054], [7.84, 0.168, 9.418], [0.922, 0.787, 1.432], [4.364, 9.4, 3.303], [8.813, 7.984, 0.771], [7.282, 5.109, 8.711], [8.656, 0.738, 6.872], [1.921, 5.904, 2.671], [2.966, 3.894, 0.964], [8.067, 2.676, 10.118], [4.118, 4.045, 3.364], [0.507, 3.658, 0.472], [9.649, 5.936, 7.432], [1.232, 8.4, 1.042], [4.454, 6.224, 5.432]], "Zr": [[5.707, 9.238, 9.658], [6.948, 1.467, 1.134], [2.418, 7.86, 9.394], [8.014, 9.082, 7.378], [2.576, 9.723, 2.024], [2.884, 7.287, 4.389], [0.038, 6.758, 1.919], [5.128, 7.627, 6.93]]}}, "run_times": ["melt and quench on the learned potential PET-MAD-S 1.6 (with VASP's single points, to correct its pressure), 6 runs (97 to 102 atoms): 9,178 to 10,288 s each on 4 vCPUs (AMD EPYC).", "r²SCAN+rVV10 relaxation in VASP, 6 runs (97 to 102 atoms): 210 to 543 s each on 16 vCPUs (AMD EPYC, Intel Xeon).", "r²SCAN response to a field in VASP, 4 runs (97 to 102 atoms): 740 to 2,430 s each on 16 vCPUs (AMD EPYC, Intel Xeon).", "r²SCAN+rVV10 force constants in VASP, 4 runs (97 to 102 atoms): 449 to 841 s each on 16 vCPUs (AMD EPYC, Intel Xeon).", "r²SCAN+rVV10 elastic constants in VASP, 6 runs (97 to 102 atoms): 661 to 1,125 s each on 16 vCPUs (AMD EPYC, Intel Xeon).", "HSE06 levels in VASP, 4 runs (97 to 102 atoms): 191 to 269 s each on 16 vCPUs (AMD EPYC).", "r²SCAN optical spectrum in VASP, 4 runs (97 to 102 atoms): 699 to 890 s each on 16 vCPUs (AMD EPYC)."]}